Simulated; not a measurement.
{"formula": "TiCo6P4", "space_group": "P-6m2", "property": "relaxed structure and formation energy", "method": {"name": "r²SCAN", "program": "dft", "known_error": "On magnetic metals in our tests, it missed measured formation enthalpies by 0.08 eV per atom and volumes by 2% on average. Its competing phases and elements may have used any of our builds. Put on one zero, their energies agreed within 0.13 meV per atom in nine of ten, but about one magnetic run in fifty ended in another state."}, "notes": ["A learned potential took the relaxation's first steps, and DFT finished it. No distortion of lower symmetry was looked for, except any that an order of spins or orbitals brings, so the crystal may be unstable against one.", "The hull is built from a list of measured and predicted phases of these elements, in the same method. Most of those were relaxed by a learned potential and then loosely by DFT, which in a few left the potential's cell as it was.", "In our tests the cohesive energies of 22 transition metals missed by 0.4 eV per atom on average, and a compound carries its elements' errors in proportion.", "The states at the Fermi level are averaged over about 0.1 eV.", "A label such as Co1 counts that element's sites, in the structure's order.", "The formation energy is relative to ω-Ti (lower in r²SCAN than its usual form), ferromagnetic fcc Co (lower in r²SCAN than its usual form) and black P (measured enthalpies usually start from red P or else from white P, which lies higher).", "Our list of phases has no other structure of this formula, so none was compared.", "r²SCAN puts the magnetic metals Cr, Fe and Co too low in energy beside many of their compounds, so one that has been made can seem unstable, most of all where that element is among its competing phases. In our tests, the formation energies of CoSb, Co₂P, Zr₂Co, HfCo₂, FeGe, FeSi and Cr₃Si lay about 0.1 to 0.2 eV per atom above measured ones, but those of Pt's alloys with Cr or Fe (CrPt₃, FePt, FePt₃ and Fe₃Pt) lay about as far below.", "r²SCAN can give a metal moments that are too large, or that the real one lacks, and can choose the wrong order."], "values": {"formation_energy_eV_per_atom": -0.62, "energy_above_hull_meV_per_atom": 32, "cohesive_energy_eV_per_atom": 4.86, "band_gap_eV": 0.0, "states_at_fermi_level_per_eV_per_atom": 0.32, "unenhanced_sommerfeld_coefficient_mJ_per_K2_per_mol_of_atoms": 0.76, "density_g_per_cm3": 7.16, "volume_Å3_per_atom": 11.08, "magnetic_order": "ferromagnetic", "kind_of_order_is_decided_in_this_method": true, "net_moment_μB_per_formula_unit": 4.01, "dimensions_of_bonding": 3, "is_polar": false, "nearest_neighbours_Å": {"Co–P": 2.14, "Ti–P": 2.67}, "neighbours": {"Ti": "6 P at 2.67 Å, 6 Co at 2.79 Å and 2 Ti at 3.39 Å [TiP₆ trigonal prism; 6 more Co at 3.25 Å]", "Co1": "5 P (1 at 2.24 and 4 at 2.32 Å) and 6 Co (2 at 2.57 and 4 at 2.60 Å)", "Co2": "4 P (2 at 2.14 and 2 at 2.27 Å), 6 Co (4 at 2.60 and 2 at 2.61 Å) and 2 Ti at 2.79 Å [CoP₄ tetrahedron, angles 97 to 113°]", "P1": "9 Co (3 at 2.24 and 6 at 2.27 Å)", "P2": "6 Co (2 at 2.14 and 4 at 2.32 Å) and 2 Ti at 2.67 Å"}, "lowest_mixture_of_other_formulas": [{"formula": "Ti2Co12P7", "space_group": "P-6", "share_of_atoms": 0.764, "formation_energy_eV_per_atom": -0.654, "structure_is_from": "the Materials Project"}, {"formula": "CoP", "space_group": "Pnma", "share_of_atoms": 0.182, "formation_energy_eV_per_atom": -0.505, "structure_is_from": "the Materials Project"}, {"formula": "TiCoP", "space_group": "Pnma", "share_of_atoms": 0.054, "formation_energy_eV_per_atom": -1.132, "structure_is_from": "the Materials Project"}], "energy_above_that_mixture_meV_per_atom": 32}, "structure": {"cell": {"a": 6.446, "c": 3.387}, "sites": [["Ti", "1a", 0, 0, 0], ["Co", "3j", 0.534, 0.466, 0], ["Co", "3k", 0.1986, 0.8014, 0.5], ["P", "1c", "1/3", "2/3", 0], ["P", "3k", 0.8154, 0.1846, 0.5]], "relaxed_in": "r²SCAN", "before_relaxation": {"source": "a calculated one, made by putting other elements into a structure from the Materials Project or the Crystallography Open Database and relaxing it with the learned potential PET-OMat", "space_group": "P-6m2", "cell": {"a": 6.475, "c": 3.393}, "sites": [["Ti", "1a", 0, 0, 0], ["Co", "3j", 0.5344, 0.4656, 0], ["Co", "3k", 0.1969, 0.8031, 0.5], ["P", "1c", "1/3", "2/3", 0], ["P", "3k", 0.8138, 0.1862, 0.5]]}}, "notes_on_the_results": {"notes": ["Through its 6 P, Ti shares faces with 2 Ti, edges with 12 Co, and corners with 12 Co. Through its 5 P, Co1 shares edges with 2 Ti and 8 Co, and corners with 4 Ti and 12 Co (Co–P–Co 120 to 133°). Through its 4 P, Co2 shares edges with 2 Ti and 6 Co, and corners with 14 Co (Co–P–Co 97 to 141°)."]}, "run_times": {"relaxation_and_ground_state": ["The learned potential PET-OMat, first guess at the structure, which DFT may not use (11 atoms): 5 s on 4 vCPUs (AMD EPYC).", "r²SCAN single point, 6 runs (11 atoms): from 12 s (432 k-points, light settings) to 43 s (432 k-points, spin-polarised, light settings) on 4 vCPUs (AMD EPYC), summing to 2.5 min.", "r²SCAN single point, 11 runs (spin-polarised): from 8 s to 38 s (both of those: 22 atoms, 6×6×6 k-mesh, light settings) on 16 vCPUs (AMD EPYC), summing to 3.6 min.", "r²SCAN relaxation, 3 runs (spin-polarised): from 17 s (11 atoms, 396 k-points, 5 steps) to 30 s (22 atoms, 6×6×6 k-mesh, 6 steps) on 16 vCPUs (AMD EPYC), summing to 77 s.", "r²SCAN single point with band energies, 3 runs (11 atoms, 1,024 k-points, spin-polarised): from 14 s (bands at 12 k-points) to 28 s (bands at 158 k-points) on 16 vCPUs (AMD EPYC), summing to 63 s.", "Together these used 1.8 vCPU-hours."]}}